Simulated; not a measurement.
{"formula": "SrCaZnP2", "space_group": "Cmc2_1", "property": "point defect", "of": {"defect": "Pm on Ca's site"}, "method": {"name": "r²SCAN supercell at one k-point, searched from several starting structures in PBEsol, corrected for its size, and set against HSE06's band edges, with the 4f electrons of Pm held in the core, as many as Pm³⁺ has", "program": "VASP 6.6.1, with our DFT code for the band edges and the permittivity, and pydefect 0.10.1 for the correction", "known_error": "This sort of defect wasn't checked systematically, but donors' levels deeper than 0.1 eV were 0.4 eV from measured ones on average, and anion vacancies' 0.6 eV; any level at which the 4f shell of Pm gains or loses an electron is missing, and so is any charge that needs one; formation energies were 0.5 eV off for Schottky and Frenkel pairs, nearly all in halides, and a like calculation of neutral oxygen vacancies was 0.8 eV off."}, "notes": ["Charges from +1 to −1 were calculated, in a supercell of 50 atoms whose images lie 11.0 Å apart. There, at one mean-value k-point, away from Γ, VASP relaxed ten defect structures with PBEsol, and then, with r²SCAN, the best at each charge that the defect held. A relaxation stops, often at its first step in the second functional, once it is predicted to gain under 4 meV more in the first or 8 meV in the second, and that gain is counted. One that runs out of steps may have up to 50 meV left. The size correction (after Kumagai and Oba) uses a static permittivity of 15.1 to 17.3 by axis.", "Only the nearest neighbours are listed, so longer bonds may be left out."], "caution": "Some of these results are doubtful; see the notes after them.", "values": {"host_band_gap_eV": 1.0, "stable_charges": [1, 0], "transition_levels": [{"charges": "+1/0", "above_valence_band_eV": 0.97, "below_conduction_band_eV": 0.03, "kind": "shallow donor"}], "formation_energy_with_fermi_level_at_valence_band_top_eV": {"+1": -0.13, "0": 0.84}, "formation_energy_with_fermi_level_in_mid_gap_eV": 0.37, "growth_for_these_energies": {"favours_the_defect": "most", "chemical_potentials_from_elements_at_0_K_eV": {"Pm": -2.41, "Ca": -1.61}, "in_equilibrium_with": ["the phases into which the crystal would decompose, in its place", "solid Ca₂ZnP₂ (structure by analogy)", "solid Sr₂ZnP₂ from Alexandria", "solid PmP (structure by analogy)", "solid Sr₄Zn₅₁ from the Materials Project", "solid SrZn₂P₂ from the Materials Project"]}}, "structure": {"cell": {"a": 4.075, "b": 16.369, "c": 7.348}, "sites": [["Sr", "4a", 0, 0.0315, 0], ["Ca", "4a", 0, 0.2065, 0.33], ["Zn", "4a", 0, 0.3789, 0.1061], ["P", "4a", 0, 0.171, 0.7285], ["P", "4a", 0, 0.4235, 0.7988]], "relaxed_in": "r²SCAN", "starting_structure": "a calculated one, made by putting other elements into a structure from the Materials Project or the Crystallography Open Database and relaxing it with the learned potential PET-OMat"}, "ground_state": {"method": "r²SCAN", "program": "our DFT code", "energy_above_hull_meV_per_atom": 62, "magnetic_order": "none"}, "notes_on_the_results": {"notes": ["Aligned by the mean electrostatic potential, HSE06's valence-band top lies 0.29 eV below r²SCAN's, and its conduction-band bottom 0.11 eV above r²SCAN's, whose gap is 0.60 eV with the supercell's settings. Unless it is said below, a deep level stays put while those edges move, so its depth changes by that edge's shift.", "The level (+1/0) is shallow: no deeper state of its electron was found by a search that began in PBEsol, and a hydrogen-like model with a calculated band mass of 0.54 free-electron masses binds it by roughly 0.029 eV.", "At a charge of +1, it has 5 P at 2.88 to 2.95 Å and 3 Zn at 3.22 to 3.32 Å, where Ca had 5 P at 2.95 to 2.98 Å and 3 Zn at 3.20 to 3.27 Å.", "These energies put the crystal 29 meV per atom above its competing phases of other formulas, which is within the functional's error, so it is taken as level with them, which narrows the chemical potentials' range or fixes them.", "The 4f electrons of Pm are held in the core, so any band edge, level or trapping that they would bring is left out. At a charge of −1 the extra electrons spread widely from each of the search's usual starting structures that settled in PBEsol, whose conduction band lies too low. So four distorted starting structures were relaxed again at a k-point where that band lies 0.29 eV higher. None gave a settled structure with those electrons localised in the gap. A DX centre isn't ruled out.", "With the Fermi level less than 0.13 eV above the valence-band top its energy is below zero, so it would form until it had pushed the Fermi level back.", "The remaining notes are on the crystal's structure and ground state.", "The crystal lies 62 meV per atom above another structure of this formula, one from OQMD in space group Cmc2_1 too but with its atoms arranged differently.", "At its size, the gap in r²SCAN is typically 20 to 40% too narrow, by our tests, and can be under half the real one."]}, "run_times": {"this_property": ["Our DFT code, r²SCAN single point (10 atoms, 48 k-points): 10 s on 4 vCPUs (AMD EPYC).", "Our DFT code, HSE06 single point with band energies (10 atoms, 80 k-points, bands at 2 k-points): 1.7 min on 16 vCPUs (AMD EPYC).", "Our DFT code, r²SCAN single point with band energies (10 atoms, 80 k-points, bands at 4 k-points): 14 s on 4 vCPUs (AMD EPYC).", "Our DFT code, r²SCAN DFPT Γ-point phonons, permittivity and Born charges with their ground state (10 atoms, 120 k-points, 630-point k-mesh for the density and further k-points of its own for the field's response): 1.8 min on 16 vCPUs (AMD EPYC).", "pydefect, finite-size charge corrections, 9 runs: 2 to 3 s each on 4 vCPUs (AMD EPYC), summing to 22 s.", "Its runs, timed or not, include those on the perfect crystal, and any on an element, but not those behind its hull of competing phases."]}}